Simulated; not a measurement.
{"subject": "A step of wet etching: the Ge–O bond of Ge(SiH₃)₃–OH, attacked in water by HF, with 3 further water molecules", "context": "The cluster is a free molecule that stands for one site of SiGe, with no lattice to hold it. The etchant is met in dilute HF. Clusters and etchants are crossed systematically, so this needn't be a workable etch, and one step's rate isn't a film's etch rate.", "cluster_smiles": "[SiH3][Ge:1]([SiH3])([SiH3])[OH:2]", "etchant_smiles": "[FH:3]", "numbered_atoms": "1 is the centre, 2 leaves it, and 3 or an atom like it attacks. Protons on N, O, S and halogens are free to move, so the names are of the starting forms.", "total_charge": 0, "method": {"search": "A learned potential (OrbMol-v2), with a correction for the solvent that we fitted to DFT, searched at random for the complexes, intermediates and saddles, with protons passing directly or by way of the other molecules. It kept only paths on which the named etchant breaks the named bond, though a water may bind the centre too, and which leave the cluster's other bonds whole. So an attack by another of the molecules, on another bond or on a capping group may be faster. Most of that search ran on a quicker network that we taught to copy the potential, which then refined the lowest. All structures are closed shells, so no path by way of radicals, or of the solid's own electrons and holes, was searched.", "structures_and_vibrations": "B3LYP-D4 in PySCF, in a C-PCM continuum of water with SMD's radii (but at least 2 Å for metals), then converged the lowest candidates, followed each saddle downhill to both its ends by relaxations in short steps, and gave the vibrations, by differences of its forces. Its basis is def2-SVP on H to F, and def2-TZVP on heavier atoms without the main groups' f functions, with diffuse functions on N, chalcogens and halogens. Every structure, vibration and energy here is from DFT or beyond. ", "energies": "Final energies are single points by PySCF, in the def2-TZVPD basis with density fitting, in SMD's continuum of water at 25 °C, with SMD18's radii for Br and I and at least 2 Å for each metal. Elements past Kr have def2's scalar-relativistic core potentials, and there is no other relativity, no spin–orbit coupling and no counterpoise correction. The second continuum is C-PCM, with 1.2 times the van der Waals radii (1.32 Å for H, and at least 2.4 Å for metals) and no surface tensions. The values in a vacuum are on the same structures. There most ions with two or more negative charges don't bind their last electrons, which only the basis holds in. CCSD(T) is a composite estimate of its basis limit in a vacuum, with ωB97M-V's solvation energy added: Hartree–Fock in quadruple zeta, MP2's correlation extrapolated from triple and quadruple zeta (both by PySCF), and Psi4's DLPNO-CCSD(T) less its local MP2 in triple zeta, with its normal cut-offs, but for a tight one on pairs and looser ones on triples. The bases are jun-cc-pV(n+d)Z for H, B to F and Al to Cl, cc-pwCVnZ for the d block, and aug-cc-pwCVnZ less its highest diffuse shell for the heavier p block, with core potentials from Cu on. The d block's outer cores and the heavier p block's d shells are correlated, and other cores are frozen. On 14 small reactions of ours, the local approximation was 0.014 eV (0.6% of their mean size) from canonical CCSD(T) on average, and at most 0.04 eV (3%), and bound every complex a little too weakly.", "charges_and_bond_orders": "Charges, Wiberg's bond orders (both in intrinsic atomic orbitals) and frontier levels are ωB97M-V's in SMD. Atoms are numbered by their lines in that point's own structure, and angles are in degrees.", "free_energies": "A free energy adds to each method's energy the zero-point and thermal terms of a rigid rotor and harmonic oscillator, with Grimme's free-rotor entropy for soft modes, at 1 mol/L. Each state is the lowest arrangement that was found for it, with no symmetry number or entropy of conformers, so values are for one bond. Changes of conformer and of hydrogen bonds, the moves of protons away from an intermediate's centre or within the reactants' and products' complexes, and a metal's uptake of water are all taken to be fast.", "barriers_and_rates": "The barrier is the largest rise in free energy along the path, from the separate reactants, their complex, or any intermediate that is reached before that rise's top. B3LYP-D4, with estimated thermal terms, judges which minima off the path are so reached. But where such a minimum seemed deep enough to raise the barrier, and its way in lay within about 30 kJ/mol of that top, ωB97M-V at 25 °C settles it for all methods. Every method's barrier is along the path that is lowest by ωB97M-V, which needn't be its own lowest. Rates are Eyring's, with no tunnelling or recrossing. The continuum is that of pure water at 25 °C at every temperature, which is a rough stand-in for a hot or concentrated bath, and its own entropy is counted in the energy. Bringing molecules together costs a gas's entropy here, so a barrier from the separate reactants probably grows too fast with temperature, by roughly 15 kJ/mol in 100 K, and these rates give no reliable activation energy."}, "known_errors": "These calculations missed their check against measurements, in every method. On 31 measured rates of molecules in water, ωB97M-V's barriers are 13 kJ/mol (17%) off on average, which is over a hundredfold in rate. It orders 49 of 53 clearly different pairs of molecules' rates rightly, but its differences are about as far off as the measured ones are large. Against 19 etch rates of Si, Ge and their compounds, each taken as one site's barrier, it's 27 kJ/mol (30%) off, and orders only 16 of 21 clear pairs rightly, so it doesn't predict selectivities. Its 22 activation energies are 30 kJ/mol (51%) too low on average. No molecule tested an oxidation, fluoride's attack on Si, or any bond of Si or Ge but Si–O, and nothing tested HfO₂, ZrO₂, a low-k film or any III–V compound but AlN. In our own tests, three new searches in place of the one, with an earlier and less thorough way of following them up, moved 102 barriers by 4 kJ/mol (6%) on average, 13 of them by over 10, and by at most 26. Converging and vibrating the structures again in a triple-zeta basis on every atom moved 21 smaller cases' barriers by 1.2 kJ/mol (1.4%) on average, and by at most 4. The forces leave out the grid's response. Adding it, on a finer grid, moved 34 structures' free energies by 0.3 kJ/mol on average (0.4% of a typical barrier), and by at most 3.", "separate_reactants": {"about": "The zero of every level is the cluster alone at 1 mol/L, and the etchant together with its waters at 1 mol/L, each in the continuum.", "cluster": {"centre": "Ge2", "centre's_charge": 0.33, "centre's_neighbours": [{"atoms": "Ge2–O1", "group": "OH, which leaves", "length_ang": 1.852, "bond_order": 0.73, "charge": -0.89, "hydrogen_bonds_accepted": 0}, {"atoms": "Ge2–Si3", "group": "SiH₃", "length_ang": 2.396, "bond_order": 0.97, "charge": 0.44, "angle_from_the_leaving_atom": 102}, {"atoms": "Ge2–Si4", "group": "SiH₃", "length_ang": 2.404, "bond_order": 0.96, "charge": 0.42, "angle_from_the_leaving_atom": 107}, {"atoms": "Ge2–Si5", "group": "SiH₃", "length_ang": 2.404, "bond_order": 0.96, "charge": 0.42, "angle_from_the_leaving_atom": 107}], "highest_filled_eV": -9.252, "lowest_empty_eV": 0.746}, "etchant_with_its_waters": {"molecules": "HF + 3 H₂O", "highest_filled_eV": -11.694}}, "mechanism": "direct: no adduct of the new group was found to lie on the path", "lowest_path_found": [{"point": "the reactants' complex", "molecules": "GeSi₃H₁₀O + HF + 3 H₂O", "free_energy_at_25_C_kJ_per_mol": {"ωB97M-V": 17.7, "PBE0-D3(BJ)": 13.1, "r²SCAN-D4": 14.4, "LC-ωPBE-D3(BJ)": 15.8, "ωB97M-V in C-PCM": 17.8}, "energy_without_thermal_terms_by_ωB97M-V_kJ_per_mol": -34.6, "centre": "Ge2", "centre's_charge": 0.29, "centre's_neighbours": [{"atoms": "Ge2–O5", "group": "OH, which leaves", "length_ang": 1.876, "bond_order": 0.68, "charge": -0.78, "hydrogen_bonds_accepted": 1}, {"atoms": "Ge2–Si1", "group": "SiH₃", "length_ang": 2.398, "bond_order": 0.97, "charge": 0.46, "angle_from_the_leaving_atom": 103}, {"atoms": "Ge2–Si3", "group": "SiH₃", "length_ang": 2.404, "bond_order": 0.96, "charge": 0.43, "angle_from_the_leaving_atom": 106}, {"atoms": "Ge2–Si4", "group": "SiH₃", "length_ang": 2.402, "bond_order": 0.97, "charge": 0.45, "angle_from_the_leaving_atom": 105}]}, {"point": "saddle 1", "what": "Between the two ends of its descents, Ge2–F6 forms, Ge2–O5 breaks, H21 moves from O7 to O9, H22 moves from F6 to O7, H24 moves from O8 to O5 and H25 moves from O9 to O8.", "unstable_mode_per_cm": "557i", "that_mode_mostly_changes": ["O9–H25", "O8–H25"], "free_energy_at_25_C_kJ_per_mol": {"ωB97M-V": 70.4, "PBE0-D3(BJ)": 68.5, "r²SCAN-D4": 60.8, "LC-ωPBE-D3(BJ)": 67.2, "ωB97M-V in C-PCM": 78.3}, "energy_without_thermal_terms_by_ωB97M-V_kJ_per_mol": 19.3, "centre": "Ge2", "centre's_charge": 0.32, "centre's_neighbours": [{"atoms": "Ge2–O5", "group": "OH, which leaves", "length_ang": 1.896, "bond_order": 0.65, "charge": -0.82, "hydrogen_bonds_accepted": 1}, {"atoms": "Ge2–Si1", "group": "SiH₃", "length_ang": 2.386, "bond_order": 0.96, "charge": 0.46, "angle_from_the_leaving_atom": 106}, {"atoms": "Ge2–Si3", "group": "SiH₃", "length_ang": 2.41, "bond_order": 0.97, "charge": 0.42, "angle_from_the_leaving_atom": 105}, {"atoms": "Ge2–Si4", "group": "SiH₃", "length_ang": 2.383, "bond_order": 0.97, "charge": 0.47, "angle_from_the_leaving_atom": 101}, {"atoms": "Ge2–F6", "group": "F", "length_ang": 2.884, "bond_order": 0.04, "charge": -0.75, "hydrogen_bonds_accepted": 1, "angle_from_the_leaving_atom": 144}], "other_changing_bonds": [{"atoms": "O5–H24", "length_ang": 1.524, "bond_order": 0.19}, {"atoms": "F6–H22", "length_ang": 1.44, "bond_order": 0.2}, {"atoms": "O7–H21", "length_ang": 1.542, "bond_order": 0.19}, {"atoms": "O7–H22", "length_ang": 1.034, "bond_order": 0.65}, {"atoms": "O8–H24", "length_ang": 1.031, "bond_order": 0.64}, {"atoms": "O8–H25", "length_ang": 1.181, "bond_order": 0.45}, {"atoms": "O9–H21", "length_ang": 1.029, "bond_order": 0.65}, {"atoms": "O9–H25", "length_ang": 1.237, "bond_order": 0.39}], "other_imaginary_modes_counted_as_real_per_cm": ["5i"]}, {"point": "the products' complex", "molecules": "GeSi₃H₉F + 4 H₂O", "free_energy_at_25_C_kJ_per_mol": {"ωB97M-V": 2.2, "PBE0-D3(BJ)": 10.7, "r²SCAN-D4": 8.9, "LC-ωPBE-D3(BJ)": 7.1, "ωB97M-V in C-PCM": 2.7}, "energy_without_thermal_terms_by_ωB97M-V_kJ_per_mol": -52.9, "centre": "Ge2", "centre's_charge": 0.37, "centre's_neighbours": [{"atoms": "Ge2–O5", "group": "OH₂, which leaves", "length_ang": 2.732, "bond_order": 0.09, "charge": -0.74, "hydrogen_bonds_accepted": 1}, {"atoms": "Ge2–Si1", "group": "SiH₃", "length_ang": 2.404, "bond_order": 0.97, "charge": 0.44}, {"atoms": "Ge2–Si3", "group": "SiH₃", "length_ang": 2.398, "bond_order": 0.97, "charge": 0.45}, {"atoms": "Ge2–Si4", "group": "SiH₃", "length_ang": 2.399, "bond_order": 0.97, "charge": 0.45}, {"atoms": "Ge2–F6", "group": "F", "length_ang": 1.862, "bond_order": 0.52, "charge": -0.64, "hydrogen_bonds_accepted": 0}], "imaginary_modes_counted_as_real_per_cm": ["6i"]}], "barrier": {"at_25_C_kJ_per_mol": {"ωB97M-V": 70.4, "PBE0-D3(BJ)": 68.5, "r²SCAN-D4": 60.8, "LC-ωPBE-D3(BJ)": 67.2, "ωB97M-V in C-PCM": 78.3}, "range_over_the_methods_kJ_per_mol": 17.5, "that_range_as_percent_of_ωB97M-V's_barrier": 25, "by_ωB97M-V_it_runs": "from the separate reactants to saddle 1", "its_parts_by_ωB97M-V_kJ_per_mol": {"energy_in_a_vacuum": 59.2, "the_continuum": -39.9, "zero_point_energy": -0.9, "thermal_enthalpy": -2.1, "minus_T_times_entropy": 54.1}, "the_same_rise_by_the_structures'_B3LYP-D4_kJ_per_mol": 66.8}, "rates": [{"celsius": 25, "barrier_by_ωB97M-V_kJ_per_mol": 70.4, "log10_of_the_rate_per_second_with_1_mol_per_L_of_etchant": {"ωB97M-V": 0.5, "PBE0-D3(BJ)": 0.8, "r²SCAN-D4": 2.1, "LC-ωPBE-D3(BJ)": 1.0, "ωB97M-V in C-PCM": -0.9}, "log10_of_the_dilute_rate_constant_from_the_separate_reactants_by_ωB97M-V_L_per_mol_s": 0.5}, {"celsius": 80, "barrier_by_ωB97M-V_kJ_per_mol": 80.9, "log10_of_the_rate_per_second_with_1_mol_per_L_of_etchant": {"ωB97M-V": 0.9, "PBE0-D3(BJ)": 1.2, "r²SCAN-D4": 2.3, "LC-ωPBE-D3(BJ)": 1.4, "ωB97M-V in C-PCM": -0.3}}], "net_reaction": {"about": "That bond's reaction with the neutral reagent, between separate molecules in the continuum with no explicit water, each at 1 mol/L but for water, which is pure. Against eight measured equilibria, ωB97M-V's net reactions are 28 kJ/mol (109%) too favourable for the four in which HF replaces a borate's OH, and 6 (47%) off on average for the rest. Against the NBS tables (Wagman et al., J. Phys. Chem. Ref. Data 11, Suppl. 2, 1982), ωB97M-V in SMD hydrates a lone HF 14 kJ/mol (43%) too weakly, and a water 4 kJ/mol (16%) too strongly, which by itself makes the side with HF too high.", "smiles": "F + [OH][Ge]([SiH3])([SiH3])[SiH3] >> O + [F][Ge]([SiH3])([SiH3])[SiH3]", "free_energy_at_25_C_kJ_per_mol": {"ωB97M-V": -32.2, "PBE0-D3(BJ)": -28.8, "r²SCAN-D4": -32.1, "LC-ωPBE-D3(BJ)": -30.7, "CCSD(T)": -27.2, "ωB97M-V in C-PCM": -30.9}, "energy_without_thermal_terms_by_ωB97M-V_kJ_per_mol": -39.6}, "other_saddles_or_held_points": {"about": "These are the structures' own B3LYP-D4 energies, with no thermal terms, above the reactants' complex. None is on the paths above.", "list": [{"between": ["the reactants' complex", "an adduct"], "is_a_saddle": true, "energy_kJ_per_mol": 36.6, "changing_bonds_ang": ["Ge–O 2.67", "O–H 1.19", "F–H 1.34", "O–H 1.23", "O–H 1.07"]}, {"between": ["an adduct", "a side reaction's product"], "is_a_saddle": true, "energy_kJ_per_mol": 37.8, "changing_bonds_ang": ["Ge–O 2.67", "F–H 1.34", "O–H 1.19", "O–H 1.23", "O–H 1.07"]}, {"between": ["the products' complex", "a side reaction's product"], "is_a_saddle": true, "energy_kJ_per_mol": 59.6, "changing_bonds_ang": ["Ge–F 3.09", "Ge–O 2.94"]}]}, "starts_in_the_search": 9048, "series": ["Ge–OH, with H or SiH₃ on the centre, in which what changes is the number of SiH₃ groups on the centre", "Ge(SiH₃)₃–OH with each etchant"], "structures_ang": {"the separate cluster": ["O 1.787 0.954 -0.810", "Ge 0.280 0.121 -0.129", "Si 0.754 -2.191 -0.544", "Si 0.159 0.656 2.212", "Si -1.613 0.937 -1.366", "H 1.730 1.917 -0.717", "H 2.006 -2.586 0.151", "H -0.370 -3.017 -0.034", "H 0.911 -2.425 -2.002", "H 1.381 0.179 2.909", "H 0.044 2.127 2.390", "H -1.032 0.000 2.812", "H -1.741 2.407 -1.185", "H -2.851 0.278 -0.875", "H -1.443 0.642 -2.812"], "the reactants' complex": ["Si -1.217 0.623 -3.204", "Ge -0.888 -0.468 -1.094", "Si 1.303 -1.416 -0.806", "Si -2.657 -1.967 -0.466", "O -1.016 0.949 0.128", "F 0.465 2.786 -0.112", "O 2.777 1.849 0.957", "O -0.757 0.001 2.596", "O 1.927 0.184 2.958", "H -1.168 -0.403 -4.276", "H -2.539 1.298 -3.221", "H -0.145 1.625 -3.428", "H 1.473 -1.876 0.594", "H 1.445 -2.574 -1.726", "H 2.344 -0.406 -1.125", "H -2.638 -3.141 -1.374", "H -2.448 -2.420 0.933", "H -3.968 -1.278 -0.570", "H -0.202 1.963 -0.011", "H 1.969 2.214 0.531", "H 3.217 1.341 0.259", "H 2.259 0.789 2.246", "H -0.940 0.615 1.071", "H -0.984 -0.941 2.580", "H 2.165 0.619 3.791", "H 0.221 0.032 2.768"], "saddle 1": ["Si -0.548 -1.162 -1.831", "Ge 0.900 -0.864 0.041", "Si 2.852 -2.258 -0.202", "Si 1.529 1.264 0.911", "O -0.021 -1.592 1.530", "F 0.890 1.299 -1.866", "O -1.208 2.509 -1.363", "O -1.931 -0.020 2.163", "O -2.737 1.329 0.329", "H -1.631 -0.163 -1.956", "H -1.205 -2.492 -1.646", "H 0.242 -1.244 -3.083", "H 2.459 -3.661 -0.497", "H 3.688 -1.751 -1.323", "H 3.664 -2.243 1.044", "H 2.766 1.744 0.252", "H 0.465 2.290 0.861", "H 1.859 1.049 2.352", "H -0.324 -2.501 1.380", "H -0.953 3.379 -1.020", "H -2.075 1.775 -0.321", "H -0.321 2.019 -1.570", "H -1.586 0.559 2.864", "H -1.180 -0.682 1.919", "H -2.269 0.640 1.244", "H -3.324 0.777 -0.212"], "the products' complex": ["Si -1.255 -1.590 -0.873", "Ge -1.916 0.116 0.687", "Si -2.104 2.333 -0.206", "Si -1.026 -0.089 2.906", "O 0.702 0.830 0.371", "F -3.701 -0.337 0.966", "O 1.545 1.030 -2.180", "O 2.837 -1.373 -1.920", "O 2.376 -1.328 0.794", "H -0.682 -0.980 -2.098", "H -2.456 -2.384 -1.244", "H -0.249 -2.493 -0.261", "H -3.537 2.711 -0.320", "H -1.483 2.387 -1.554", "H -1.417 3.304 0.683", "H -0.332 1.164 3.297", "H -0.060 -1.215 2.965", "H -2.132 -0.351 3.863", "H 0.971 1.622 0.861", "H 0.986 0.988 -0.571", "H 0.786 0.902 -2.770", "H 2.032 0.168 -2.197", "H 2.740 -1.440 -0.937", "H 3.792 -1.344 -2.081", "H 1.759 -0.559 0.746", "H 1.823 -2.073 1.071"]}, "run_times": ["search by a learned potential (OrbMol-v2) plus a model of solvation (26 atoms): 1,152 s on 32 vCPUs (AMD EPYC).", "convergence of saddles, with the descents to their ends, by B3LYP-D4 in C-PCM water, in PySCF, 9 runs (26 atoms): 343 to 1,262 s each on 8 vCPUs (AMD EPYC, Intel Xeon).", "relaxation of the lowest candidates by B3LYP-D4 in C-PCM water, in PySCF, 2 runs (26 atoms): 399 to 534 s each on 8 vCPUs (AMD EPYC).", "vibrations by B3LYP-D4 in C-PCM water, in PySCF, 5 runs (14 to 26 atoms): 138 to 999 s each on 16 vCPUs (AMD EPYC, Intel Xeon).", "def2-TZVPD single points in PySCF, in four functionals in SMD water, and in ωB97M-V also in C-PCM and a vacuum, 10 runs (2 to 26 atoms): 11 to 976 s each on 4 vCPUs (AMD EPYC).", "search by a learned potential (OrbMol-v2) plus a model of solvation, 3 runs (11 to 15 atoms): 30 to 238 s each on 16 vCPUs (AMD EPYC).", "relaxation of the lowest candidates by B3LYP-D4 in C-PCM water, in PySCF, 5 runs (2 to 15 atoms): 12 to 122 s each on 4 vCPUs (AMD EPYC).", "vibrations by B3LYP-D4 in C-PCM water, in PySCF, 3 runs (2 to 11 atoms): 7 to 113 s each on 4 vCPUs (AMD EPYC).", "search by a learned potential (OrbMol-v2) plus a model of solvation, 2 runs (2 to 3 atoms): 10 to 11 s each on 4 vCPUs (AMD EPYC)."]}